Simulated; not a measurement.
{"material": "amorphous SiO₂/largely crystalline HfO₂ with an oxide layer of 75% Yb and 25% Sr", "family": "dipole layers between amorphous silica and largely crystalline hafnia", "design": {"dopant": "Yb", "codopant": "Sr", "share": 25}, "added_cations_1e14_per_cm2": {"Sr": 1.81, "Yb": 5.44}, "method": "Learned potentials made this structure. NEP89 quenched the two films, and PET-MAD relaxed them, and then, with every mass set to 25 u, melted the middle of the stack at 5000 K, held it at 3200 K for 4.5 ps, cooled it to 1400 K in 9 ps and then to 100 K, and relaxed it. r²SCAN in VASP at 420 eV (PAW, Γ point, dipole correction) then relaxed it for up to 12 steps, towards 0.12 eV/Å. Atoms tagged 0 stayed where the potentials put them, and those tagged 2 moved as one body. A threshold shift is the vacuum step of a blank, which is the same stack with a layer of HfO₂, less this stack's. The learned potential is poor for open 4f shells, so it melted Lu in place of Yb, and only the DFT relaxation tells the two apart. There Yb is trivalent, with its 4f electrons held in the core, so their levels are left out of the gap. Our DFT code has no PAW file of Eu, Gd or Yb with 4f in the core, so VASP calculated these cells. The undoped ones are our DFT code's.", "check_against_measurements": "This method missed its check: for six elements, differences between mean shifts were 0.32 V off, where 0.25 was allowed and predicting no change gives 0.44. That supports a large change's direction, and not its size. The other quantities are unchecked. Measured with Sr alone, in other stacks: the most negative of five caps of unknown dose (Kirsch et al., Applied Physics Letters, 2008), whose shifts were 0.25 to 0.6 V in size (Sivasubramani et al., VLSI Symposium 2007). No measured shift was compared for Yb.", "limits": "There is no silicon channel, gate metal or fixed charge, and the layer was put at the interface by hand. The potentials have no explicit long-range electrostatics. PET-MAD's energies favour large dipoles more than r²SCAN's do, so it probably exaggerates differences between layers. The slab's free faces can set its gap. The melt's height is fixed by an assumed volume for each oxide, which the added thickness mostly repeats.", "note": "This is one small glass. Its step scatters from glass to glass by 0.6 to 1.2 V, depending on the layer, so only the mean of many is a prediction. A state's shares are of its weight inside VASP's PAW spheres, and another division would give other shares.", "zero_of_the_shifts": "The blank only adds HfO₂ to HfO₂, which should shift nothing, yet its vacuum step lies 0.26 ± 0.05 V from that of the stack with no layer, for an unknown cause. So the zero of these shifts is unsure by about that much, and those from the blank were mostly more negative than the measured ones.", "threshold_shift_of_all_cells_V": {"mean": -0.468, "standard_error": 0.078, "cells": 127, "mean_from_the_stack_with_no_layer": -0.205}, "r2SCAN": {"vacuum_step_hafnia_less_silica_eV": -2.143, "slab_gap_eV": 3.813, "highest_filled_state_shares": {"O": 0.94, "Si": 0.0, "Hf": 0.0, "Yb": 0.05, "Sr": 0.0}, "lowest_empty_state_shares": {"O": 0.14, "Si": 0.0, "Hf": 0.85, "Yb": 0.01, "Sr": 0.0}, "threshold_shift_V": 1.116, "largest_force_left_eV_per_angstrom": 0.479, "dopants": {"Sr": {"effective_coordination_number": 6.02, "oxygen_bond_angstrom": 2.522, "share_of_its_oxygens_on_Si": 0.08, "share_of_its_oxygens_on_Hf": 1.0}, "Yb": {"effective_coordination_number": 5.2, "oxygen_bond_angstrom": 2.207, "share_of_its_oxygens_on_Si": 0.48, "share_of_its_oxygens_on_Hf": 0.57}}, "Si_O_Si_bridges": 41, "oxygens_on_one_Si": 14, "O_O_bonds": 0}, "structure_from_the_learned_potentials": {"cell_angstrom": [10.5, 10.5, 29.0], "elements": "O Si O Si O O O O O O Si O Si O O O O Si O Si O O O Si O O Si O O O O Si Si Si O O Si O Si O O O O O O O Si Si Si O Si O Si Si O Si O O O O Si O Si Si O O O O O O Si O O Hf O O O O O O O Hf O O Hf O O Hf Hf Hf Hf O O O O O Hf O O O O O Hf O Hf Hf Hf O Hf O Hf Hf O O O Hf O Hf Hf O O O O Hf O O O O O O Hf O O Hf O O Hf O O Hf Hf O O O Yb O O Yb O Yb Yb Yb O O Sr O Yb O O O Sr O O", "tags": "1000110001011011010110111001100111110001110011100010011110000100000001001121121222111222111222112121122121211221121121122122122221122211211222111111111111111111111", "positions_angstrom": [[1.399, 3.47, 10.238], [8.499, 0.38, 6.461], [6.005, 5.307, 8.053], [9.253, 5.872, 6.996], [9.078, 4.113, 11.671], [7.042, 3.848, 9.924], [2.183, 1.842, 8.242], [8.112, 10.235, 7.904], [0.698, 2.908, 6.322], [6.328, 9.071, 9.658], [9.8, 2.844, 7.169], [8.187, 6.26, 10.486], [1.01, 2.083, 9.405], [5.594, 0.103, 7.435], [0.283, 5.771, 10.126], [7.598, 1.358, 12.063], [1.512, 9.627, 7.91], [5.903, 8.834, 11.264], [10.091, 1.973, 8.505], [9.544, 6.79, 9.815], [4.448, 4.105, 9.82], [7.318, 10.379, 5.449], [6.493, 1.097, 9.715], [1.275, 4.888, 11.033], [5.346, 10.33, 11.732], [7.854, 5.862, 6.164], [1.434, 7.113, 6.147], [10.45, 9.784, 12.462], [2.812, 8.297, 9.836], [1.994, 0.681, 5.881], [9.397, 4.352, 7.535], [0.254, 8.249, 11.953], [0.671, 0.768, 12.199], [8.51, 1.725, 13.364], [9.879, 7.325, 12.916], [4.636, 7.702, 11.489], [5.011, 2.874, 6.246], [5.503, 6.865, 5.946], [4.252, 7.87, 5.954], [7.078, 8.504, 12.302], [1.867, 7.98, 12.138], [0.835, 0.979, 10.578], [9.069, 6.907, 8.26], [4.816, 9.271, 5.238], [10.158, 8.175, 10.421], [2.763, 5.793, 11.094], [7.771, 4.786, 11.055], [2.5, 8.381, 8.302], [2.096, 2.129, 6.637], [8.59, 2.023, 6.439], [3.046, 7.436, 11.164], [5.71, 4.23, 5.665], [5.738, 3.947, 8.93], [5.088, 5.648, 16.819], [6.75, 5.082, 12.29], [6.171, 1.207, 11.314], [10.09, 1.757, 12.911], [1.685, 7.072, 7.766], [0.053, 6.23, 6.028], [9.991, 10.393, 6.155], [1.025, 9.971, 6.38], [0.944, 4.792, 12.651], [6.66, 10.376, 8.617], [6.28, 5.552, 6.452], [3.852, 8.416, 7.421], [5.303, 1.534, 5.364], [3.381, 3.003, 6.212], [5.571, 2.79, 7.791], [1.128, 8.597, 5.552], [2.1, 0.899, 12.888], [5.718, 0.02, 5.812], [2.946, 6.941, 5.461], [1.246, 5.157, 20.129], [6.602, 1.214, 19.513], [6.325, 9.114, 21.942], [9.019, 6.054, 17.558], [2.117, 3.781, 17.631], [6.322, 3.867, 21.944], [4.406, 6.754, 17.837], [8.075, 3.541, 23.754], [8.075, 8.792, 23.755], [4.573, 4.982, 22.237], [7.356, 8.995, 15.849], [4.037, 2.294, 18.883], [9.89, 1.537, 19.628], [9.824, 9.115, 21.939], [1.081, 1.099, 23.702], [8.073, 10.23, 22.229], [5.012, 8.918, 18.556], [2.555, 3.859, 19.538], [8.097, 4.042, 18.459], [9.827, 1.141, 21.748], [4.575, 1.099, 23.701], [2.821, 3.868, 21.944], [4.322, 4.345, 16.355], [2.176, 1.03, 17.421], [4.575, 10.229, 22.23], [7.033, 2.369, 17.74], [1.072, 3.539, 23.762], [8.885, 6.836, 15.131], [0.356, 8.885, 15.894], [6.324, 6.391, 21.752], [2.823, 7.645, 23.334], [4.804, 7.843, 20.157], [2.823, 2.392, 23.329], [1.911, 4.555, 14.451], [9.824, 2.395, 23.33], [0.552, 7.825, 18.189], [0.116, 6.928, 16.316], [1.069, 8.792, 23.756], [1.074, 4.98, 22.237], [7.454, 7.163, 16.553], [5.855, 6.435, 15.643], [2.826, 1.145, 21.742], [7.794, 5.33, 20.03], [2.821, 0.712, 19.512], [4.57, 3.539, 23.758], [0.973, 9.736, 17.561], [3.717, 2.484, 16.793], [9.827, 3.864, 21.943], [8.067, 1.102, 23.699], [0.98, 10.254, 19.921], [1.08, 6.352, 23.706], [1.073, 10.231, 22.229], [1.379, 2.256, 19.874], [2.828, 6.395, 21.75], [2.822, 9.12, 21.947], [9.823, 6.391, 21.752], [8.076, 6.351, 23.707], [8.104, 2.613, 19.984], [5.901, 6.228, 19.637], [6.322, 1.142, 21.743], [4.575, 8.789, 23.755], [6.325, 7.643, 23.334], [8.144, 3.034, 14.22], [8.153, 0.038, 20.016], [9.824, 7.647, 23.331], [6.13, 10.469, 17.951], [3.023, 9.375, 18.338], [6.322, 2.394, 23.327], [8.076, 4.981, 22.234], [4.574, 6.348, 23.711], [0.068, 4.128, 15.203], [4.378, 4.955, 20.067], [8.458, 8.79, 13.834], [4.714, 10.489, 20.063], [2.357, 2.646, 15.267], [6.917, 0.767, 16.088], [1.765, 6.224, 15.517], [4.798, 4.503, 11.792], [3.78, 1.834, 13.559], [0.572, 2.591, 16.673], [3.517, 3.945, 13.359], [8.276, 0.448, 14.384], [2.468, 7.233, 19.595], [6.379, 5.177, 17.802], [9.162, 4.847, 13.608], [4.911, 1.43, 15.503], [10.056, 0.652, 17.762], [5.174, 2.334, 11.938], [9.168, 7.52, 19.678], [9.881, 3.223, 18.293], [6.857, 7.774, 18.493]]}, "structure_after_r2SCAN": {"cell_angstrom": [10.5, 10.5, 29.0], "elements": "O Si O Si O O O O O O Si O Si O O O O Si O Si O O O Si O O Si O O O O Si Si Si O O Si O Si O O O O O O O Si Si Si O Si O Si Si O Si O O O O Si O Si Si O O O O O O Si O O Hf O O O O O O O Hf O O Hf O O Hf Hf Hf Hf O O O O O Hf O O O O O Hf O Hf Hf Hf O Hf O Hf Hf O O O Hf O Hf Hf O O O O Hf O O O O O O Hf O O Hf O O Hf O O Hf Hf O O O Yb O O Yb O Yb Yb Yb O O Sr O Yb O O O Sr O O", "tags": "1000110001011011010110111001100111110001110011100010011110000100000001001121121222111222111222112121122121211221121121122122122221122211211222111111111111111111111", "positions_angstrom": [[1.506, 3.336, 10.28], [8.499, 0.38, 6.461], [6.005, 5.307, 8.053], [9.253, 5.872, 6.996], [9.217, 3.797, 11.478], [7.1, 3.716, 9.795], [2.183, 1.842, 8.242], [8.112, 10.235, 7.904], [0.698, 2.908, 6.322], [6.298, 9.059, 9.608], [9.8, 2.844, 7.169], [8.321, 6.039, 10.478], [1.002, 2.026, 9.394], [5.594, 0.103, 7.435], [0.368, 5.603, 9.979], [7.631, 1.433, 12.035], [1.512, 9.627, 7.91], [5.938, 8.794, 11.209], [10.091, 1.973, 8.505], [9.629, 6.642, 9.762], [4.517, 4.146, 9.896], [7.318, 10.379, 5.449], [6.518, 1.079, 9.715], [1.365, 4.803, 10.964], [5.442, 10.298, 11.759], [7.854, 5.862, 6.164], [1.434, 7.113, 6.147], [10.38, 9.579, 12.388], [2.816, 8.306, 9.838], [1.994, 0.681, 5.881], [9.397, 4.352, 7.535], [0.317, 8.063, 11.936], [0.644, 0.525, 12.087], [8.562, 1.56, 13.343], [9.971, 7.081, 12.87], [4.669, 7.667, 11.454], [5.011, 2.874, 6.246], [5.503, 6.865, 5.946], [4.252, 7.87, 5.954], [7.15, 8.375, 12.154], [1.931, 7.902, 12.155], [0.71, 0.868, 10.497], [9.069, 6.907, 8.26], [4.816, 9.271, 5.238], [10.255, 7.992, 10.405], [2.799, 5.768, 11.02], [7.916, 4.518, 10.922], [2.5, 8.381, 8.302], [2.096, 2.129, 6.637], [8.59, 2.023, 6.439], [3.082, 7.396, 11.128], [5.71, 4.23, 5.665], [5.738, 3.947, 8.93], [4.579, 5.3, 16.316], [7.001, 4.8, 12.268], [6.208, 1.195, 11.3], [10.156, 1.488, 12.964], [1.685, 7.072, 7.766], [0.053, 6.23, 6.028], [9.991, 10.393, 6.155], [1.025, 9.971, 6.38], [0.963, 4.753, 12.564], [6.66, 10.376, 8.617], [6.28, 5.552, 6.452], [3.852, 8.416, 7.421], [5.303, 1.534, 5.364], [3.381, 3.003, 6.212], [5.571, 2.79, 7.791], [1.128, 8.597, 5.552], [2.131, 0.515, 12.627], [5.718, 0.02, 5.812], [2.946, 6.941, 5.461], [0.657, 4.76, 19.579], [6.07, 0.814, 19.01], [5.745, 8.713, 21.378], [8.468, 5.62, 17.079], [1.569, 3.437, 17.118], [5.742, 3.466, 21.379], [3.923, 6.412, 17.333], [7.495, 3.14, 23.19], [7.495, 8.391, 23.191], [3.993, 4.58, 21.673], [7.031, 8.65, 15.452], [3.445, 1.914, 18.379], [9.363, 1.138, 19.05], [9.244, 8.714, 21.375], [0.501, 0.698, 23.138], [7.493, 9.829, 21.665], [4.456, 8.514, 18.055], [1.976, 3.47, 19.017], [7.574, 3.647, 17.93], [9.247, 0.739, 21.184], [3.995, 0.698, 23.137], [2.241, 3.467, 21.38], [3.67, 4.087, 15.824], [1.603, 0.671, 16.855], [3.995, 9.828, 21.666], [6.523, 1.947, 17.241], [0.492, 3.138, 23.198], [8.486, 6.496, 14.708], [-0.209, 8.51, 15.359], [5.744, 5.99, 21.188], [2.243, 7.244, 22.77], [4.25, 7.437, 19.64], [2.243, 1.991, 22.765], [1.952, 4.537, 14.36], [9.244, 1.993, 22.766], [0.013, 7.474, 17.666], [-0.237, 6.48, 15.865], [0.49, 8.391, 23.192], [0.494, 4.578, 21.672], [7.004, 6.776, 16.04], [5.383, 6.054, 15.135], [2.246, 0.744, 21.178], [7.229, 4.912, 19.501], [2.249, 0.314, 18.986], [3.99, 3.138, 23.194], [0.415, 9.378, 17.001], [3.078, 2.098, 16.347], [9.247, 3.463, 21.379], [7.487, 0.701, 23.135], [0.435, 9.871, 19.408], [0.5, 5.95, 23.142], [0.493, 9.83, 21.664], [0.807, 1.864, 19.32], [2.248, 5.994, 21.185], [2.242, 8.718, 21.383], [9.244, 5.99, 21.188], [7.496, 5.95, 23.143], [7.59, 2.211, 19.445], [5.356, 5.826, 19.102], [5.742, 0.74, 21.179], [3.995, 8.387, 23.191], [5.745, 7.242, 22.77], [8.526, 2.852, 14.325], [7.562, -0.388, 19.503], [9.244, 7.246, 22.767], [5.588, 10.054, 17.474], [2.475, 9.009, 17.806], [5.742, 1.992, 22.763], [7.496, 4.58, 21.67], [3.994, 5.947, 23.147], [-0.068, 4.492, 15.083], [3.801, 4.57, 19.516], [8.488, 8.607, 13.749], [4.134, 10.094, 19.534], [1.878, 2.469, 14.744], [6.457, 0.35, 15.721], [1.677, 6.253, 15.351], [4.912, 4.554, 11.84], [3.599, 1.752, 13.218], [-0.088, 2.463, 15.867], [3.449, 3.916, 13.168], [8.135, 0.288, 14.285], [1.93, 6.82, 19.022], [5.8, 4.711, 17.293], [9.188, 4.85, 13.293], [4.463, 1.198, 15.134], [9.424, 0.13, 17.301], [5.204, 2.334, 11.87], [8.608, 7.16, 19.136], [9.323, 2.77, 17.654], [6.311, 7.347, 17.961]]}, "run_times": ["melt and quench of 2 cells with the learned potential PET-MAD, 64 runs (163 atoms): 2,283 to 5,986 s each on 4 vCPUs (AMD EPYC, Intel Xeon).", "r²SCAN relaxation in VASP, 127 runs (163 atoms): 1,312 to 5,011 s each on 16 vCPUs (AMD EPYC, Intel Xeon).", "HSE06 single point in VASP, 4 runs (163 atoms): 970 to 1,998 s each on 16 vCPUs (AMD EPYC)."]}